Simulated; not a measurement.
{"formula": "Sc6MoO12", "space_group": "R-3", "property": "Seebeck coefficient against doping and temperature", "of": {"carriers": "holes"}, "method": {"name": "Boltzmann equation at a constant relaxation time, on HSE06's bands with spin–orbit coupling, as our own script fitted them to its levels and r²SCAN's", "program": "The DFT code and BoltzTraP2 26.3.1"}, "notes": ["BoltzTraP2 interpolated the bands from 129 k-points that symmetry leaves distinct, and misses further points near the edges by about 2 meV.", "Each mass is that of one parabolic band with as many holes and the same conductivity or Seebeck coefficient.", "The values without an axis are for grains of all orientations side by side.", "While one sign of carrier conducts, the coefficient depends on how the relaxation time changes with energy, and not on its length. The second set of values has scattering in proportion to the density of states, which in doped crystals missed measurements by more, nearly always falling short, and sometimes had the wrong sign.", "Doping only moves the Fermi level in the static crystal's bands, which is crude at 10²¹ per cm³. Phonon drag and polarons are left out, and whether the crystal can be so doped or so heated isn't calculated.", "The remaining notes are on the crystal's structure and ground state.", "The gap in r²SCAN is typically 20 to 30% too narrow, by our tests."], "caution": "Some of these results are doubtful; see the notes after them.", "values": {"net_doping_per_cm3": [1e+18, 1e+19, 1e+20, 1e+21], "seebeck_coefficient_microvolt_per_K": {"300 K": [644, 448, 270, 132], "600 K": [774, 576, 380, 194], "900 K": [828, 630, 432, 239]}, "seebeck_coefficient_with_scattering_by_density_of_states_microvolt_per_K": {"300 K": [503, 306, 124, 28], "600 K": [652, 454, 259, 95], "900 K": [731, 533, 336, 152]}, "seebeck_coefficient_by_axis_microvolt_per_K": {"a": {"300 K": [669, 473, 294, 146], "600 K": [796, 597, 400, 212], "900 K": [848, 650, 452, 257]}, "c": {"300 K": [627, 431, 252, 119], "600 K": [755, 557, 361, 175], "900 K": [807, 609, 411, 217]}}, "conductivity_over_relaxation_time_1e18_per_ohm_m_s": {"300 K": [0.013, 0.13, 1.2, 9.0], "600 K": [0.0077, 0.077, 0.76, 6.7], "900 K": [0.0055, 0.055, 0.54, 5.0]}, "conductivity_over_relaxation_time_by_axis_1e18_per_ohm_m_s": {"a": {"300 K": [0.0079, 0.079, 0.75, 6.4], "600 K": [0.0056, 0.056, 0.55, 5.1], "900 K": [0.0043, 0.043, 0.43, 4.1]}, "c": {"300 K": [0.024, 0.24, 2.1, 14], "600 K": [0.012, 0.12, 1.2, 9.8], "900 K": [0.0078, 0.078, 0.77, 6.9]}}, "fermi_level_below_the_valence_band_top_eV": {"300 K": [-0.12, -0.06, 0.01, 0.09], "600 K": [-0.33, -0.21, -0.09, 0.04], "900 K": [-0.57, -0.39, -0.21, -0.02]}, "conductivity_mass_in_electron_masses": {"300 K": [2.1, 2.1, 2.3, 3.1], "600 K": [3.6, 3.6, 3.7, 4.2], "900 K": [5.1, 5.1, 5.2, 5.6]}, "seebeck_mass_in_electron_masses": {"300 K": [3.2, 3.3, 3.7, 5.1], "600 K": [4.4, 4.4, 4.4, 4.6], "900 K": [4.5, 4.5, 4.5, 4.4]}, "highest_power_factor_over_relaxation_time_1e10_W_per_m_K2_s": {"300 K": 16, "600 K": 25, "900 K": 29}, "doping_at_that_power_factor_per_cm3": {"300 K": 9e+20, "600 K": 1e+21, "900 K": 1e+21}, "seebeck_coefficient_at_that_power_factor_microvolt_per_K": {"300 K": 141, "600 K": 194, "900 K": 239}, "gap_of_these_bands_eV": 3.79}, "structure": {"cell": {"a": 9.228, "c": 8.729}, "sites": [["Sc", "18f", 0.0336, 0.2504, 0.6391], ["Mo", "3a", 0, 0, 0], ["O", "18f", 0.0251, 0.185, 0.8798], ["O", "18f", 0.0245, 0.217, 0.3946]], "relaxed_in": "r²SCAN", "starting_structure": "a calculated one from the Alexandria database"}, "ground_state": {"method": "r²SCAN", "program": "dft", "energy_above_hull_meV_per_atom": 9, "magnetic_order": "none"}, "notes_on_the_results": {"notes": ["The bands are r²SCAN's, corrected by a fit to HSE06's own levels at 36 k-points. Near the edges the fit misses a point that is left out of it by about 2 meV, on average.", "The bands have a gap of 3.79 eV, against a gap of 2.81 eV in r²SCAN with spin–orbit coupling.", "Within 0.3 eV of their top, the valence bands have maxima at Γ (one valley), at the zone-boundary point k = (0, 1, 0.5) (one valley, 0.07 eV lower), at Γ (one valley, 0.22 eV lower), at the zone-boundary point k = (0.5, 0.5, 0) (3 valleys, 0.23 eV lower) and further off at other points. Here k is in the reciprocal axes of the conventional cell. Valleys with a barrier of under 15 meV between them count as one.", "The highest power factor is sought among the dopings of 10¹⁷ to 10²¹ per cm³ that give the coefficient the carriers' own sign, and leave the Fermi level within 0.5 eV of the gap. At 600 and 900 K it is still rising at one of those limits."], "on_the_method": {"known_error": "In our only tests with gaps over 1 eV in r²SCAN, on three oxides and TiCoSb, whose gaps reach 2.2 eV, it fell short of all 14 measured coefficients, typically by a third."}}, "run_times": {"this_property": ["r²SCAN+SOC single point with band energies, 6 runs (19 atoms, 54 k-points): from 11 s (bands at 6 k-points) to 30 s (bands at 66 k-points) on 16 vCPUs (AMD EPYC), summing to 1.9 min.", "Gaussian-process model of a hybrid's correction to the bands, 3 runs: 1 s each on 4 vCPUs (AMD EPYC), summing to 3 s.", "HSE06+SOC single point with band energies, 3 runs (19 atoms, 3×3×3 k-mesh, light settings): from 1.9 min (bands at 9 k-points) to 2.3 min (bands at 12 k-points) on 16 vCPUs (AMD EPYC), summing to 6.3 min.", "BoltzTraP2, band interpolation and Boltzmann transport (19 atoms, 14 bands, 129 irreducible k-points): 5 s on 4 vCPUs (AMD EPYC).", "BoltzTraP2, band interpolation and search for valleys (19 atoms, 14 bands, 129 irreducible k-points): 2 s on 4 vCPUs (AMD EPYC).", "Together these used 2.2 vCPU-hours."]}}